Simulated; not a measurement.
{"formula": "In2GaAlTe4", "space_group": "C2", "property": "refractive index and optical absorption", "method": {"name": "r²SCAN+rVV10 by independent particles, moved to HSE06's gap, without excitons, local fields, phonons or spin–orbit coupling", "program": "dft", "known_error": "In our tests on 54 crystals with direct gaps over 1.2 eV, it missed the refractive index measured below the gap by 3% on average, while Abbe numbers were about a quarter too high, and absorption near the edge was often only half the measured."}, "notes": ["If p, d or f levels of Te form a band edge, spin–orbit coupling mixes them, which can brighten a weak or forbidden transition, though not one that parity forbids, and can shrink the spread between polarisations.", "Coordinates of k are in the reciprocal axes of the conventional cell.", "The remaining notes are on the crystal's structure and ground state.", "Without spin–orbit coupling, a narrow gap in r²SCAN+rVV10 of a compound of Sb, Te, Hg or Tl can be too wide as well as too narrow."], "caution": "Some of these results are doubtful; see the notes after them.", "structure": {"cell": {"a": 8.89, "b": 10.439, "c": 7.126, "beta": 128.2}, "sites": [["In", "2a", 0, 0, 0], ["In", "2b", 0, 0.2508, 0.5], ["Ga", "2a", 0, 0.4194, 0], ["Al", "2b", 0, 0.6703, 0.5], ["Te", "4c", 0.2071, 0.5295, 0.429], ["Te", "4c", 0.2175, 0.7795, 0.9253]], "relaxed_in": "r²SCAN+rVV10", "starting_structure": "a calculated one from the Alexandria database"}, "values": {"refractive_index_at_long_wavelengths": 3.75, "electronic_permittivity": 14.1, "refractive_index_at_589_nm": 3.89, "refractive_index_at_589_nm_by_polarisation": {"at 19° from c": 3.65, "at 57° from a": 4.1, "along b": 3.92}, "birefringence_at_long_wavelengths": 1.061, "birefringence_at_589_nm": 0.448, "abbe_number": null, "onset_of_direct_absorption_at_1_per_μm_eV": 0.95, "onset_above_band_gap_eV": 0.17, "onset_of_direct_absorption_at_10_per_μm_eV": 1.31, "direct_absorption_at_589_nm_per_μm": 25, "efficiency_of_an_ideal_solar_cell_0.5_μm_thick_by_direct_absorption_percent": 23.4}, "ground_state": {"method": "r²SCAN+rVV10", "program": "dft", "energy_above_hull_meV_per_atom": 118, "magnetic_order": "none"}, "notes_on_the_results": {"notes": ["Every transition is moved up by 0.27 eV, which makes the least direct gap 0.91 eV, as in HSE06. The band gap in HSE06 is 0.79 eV, and without phonons nothing is absorbed between the two.", "The transition across r²SCAN+rVV10's least direct gap, at a point near k = (0.82, 0, −0.65), is weak: its Kane energy 2|p|²/m is 0.58 eV, as a mean over polarisations. The first transition at that point whose mean Kane energy is 1 eV or more lies 0.18 eV higher.", "Some polarisation reaches 1 per μm at 0.93 eV, and at 1.02 eV all of them do, a spread of 0.09 eV. The first polarisation lies at 58° from c and the last at 13° from a, 83° apart.", "Up to 8 eV, the mean ε₂, smoothed by 0.1 eV, has peaks of 11 at 1.6 eV and 15 at 3.4 eV.", "Light of 589 nm lies above the direct gap, so the index there is the real part of a complex one, which we haven't tested and which can change fast with the wavelength. The mean index doesn't rise from 656 nm to 486, where it is 3.76 and 3.62, so it has no Abbe number.", "Sunlight (AM1.5G) offers 55.3 mA/cm² above the band gap of 0.79 eV, of which a film 500 nm thick on a mirror, with no reflection at its front, absorbs 50.7 by direct transitions. With only the radiative loss of a perfect absorber with that gap, a film's efficiency would be 23.4%.", "Spin–orbit coupling, which is left out, narrows the least direct gap by 0.11 eV, and may move the onsets by as much.", "The onsets share the error of HSE06's gap. In our tests on 27 semiconductors to which it gave under 1 eV, HSE06 missed the measured gap by 0.2 eV on average."]}, "run_times": {"this_property": ["HSE06 single point with band energies, 2 runs (8 atoms, 60 k-points): 19 s (bands at 1 k-point) and 31 s (bands at 9 k-points) on 16 vCPUs (AMD EPYC).", "r²SCAN+rVV10 single point with independent-particle optics (8 atoms, 5×5×5 k-mesh, 99 bands, k·p interpolation between the k-points): 73 s on 4 vCPUs (AMD EPYC).", "r²SCAN+rVV10 single point with independent-particle optics (8 atoms, 5×5×5 k-mesh, 1 k-point for the optics, 14 empty bands): 49 s on 4 vCPUs (AMD EPYC).", "Together these used 21 vCPU-minutes."]}}